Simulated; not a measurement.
{"formula": "BaLaAuTeSe2", "space_group": "Cmcm", "property": "orbital make-up of the electronic states", "method": {"name": "r²SCAN+rVV10, with Löwdin's projections of the states", "program": "our DFT code", "known_error": "In our tests on 61 crystals, our DFT code and VASP agreed within 0.05 eV on a centre and 1 point on a share nine times in ten, but another choice of orbitals often changes a share by 10 to 60% of itself, and typically moves a centre by 0.1 eV, or by 0.3 for an early metal's d and 0.7 for a metal's p."}, "notes": ["Our DFT code projects the states on free atoms' orbitals, made orthogonal by Löwdin's method, and our own script averages over energy, so counts and shares are approximate.", "A shell's centre is the mean energy of the middle 80% of its filled states, over all its element's atoms, and its marks are the means around their 10% and 90% points. Its count includes its share of the bonds, so a formally empty shell has one too.", "Energies are from the valence-band top, and states are counted down to −12 eV, or −17 for Ba 5p, La 5d, Te 5s, Te 5p and Se 4p. A shell may have gaps between its marks, so its centre is a mean and needn't be a level. Weight in a distant band can pull a mark far out, and the centre too.", "The shares of the highest filled and the lowest empty state are means over any states that are degenerate with them. Those within 0.3 eV can differ, since a flatter band nearby can outweigh that state.", "The rest of the states lies in shells that aren't named, such as most elements' outer s, or in no orbital, as between the atoms. Most metals' empty p shells aren't projected on, so their neighbours' counts and shares take in part of that weight.", "The empty d shell of Ba is projected on for the shares, and not for the counts.", "The d shells of Ba and La are wide enough to take in part of the neighbours' states, so their weight in the filled states can be too high.", "The f shell of La is empty in the free atom, so its count is mixed in from other states, and its weight in the filled states depends much on the projection.", "r²SCAN puts the empty f levels of La too low, so their share of the lowest empty states can be too high.", "These states are calculated without spin–orbit coupling, which would split Au 5d, Ba 5p, Se 4p and Te 5p.", "The remaining notes are on the crystal's structure and ground state.", "The gap in r²SCAN+rVV10 is typically 20 to 30% too narrow, by our tests."], "structure": {"cell": {"a": 4.371, "b": 14.642, "c": 11.563}, "sites": [["Ba", "4c", 0, 0.2272, 0.25], ["La", "4a", 0, 0, 0], ["Au", "4c", 0, 0.5272, 0.25], ["Te", "4c", 0, 0.9084, 0.25], ["Se", "8f", 0, 0.3656, 0.5664]], "relaxed_in": "r²SCAN+rVV10", "starting_structure": "a calculated one from the Open Quantum Materials Database"}, "values": {"filled_shells": {"Ba 5p": {"electrons_per_atom": 6.0, "centre_eV": -13.29, "lower_mark_eV": -13.6, "upper_mark_eV": -12.3}, "La 5d": {"electrons_per_atom": 1.9, "centre_eV": null, "lower_mark_eV": null, "upper_mark_eV": -1.1}, "La 4f": {"electrons_per_atom": 0.2, "centre_eV": -1.33, "lower_mark_eV": -3.5, "upper_mark_eV": -0.4}, "Au 5d": {"electrons_per_atom": 9.7, "centre_eV": -3.89, "lower_mark_eV": -4.6, "upper_mark_eV": -1.4}, "Te 5s": {"electrons_per_atom": 1.8, "centre_eV": -10.9, "lower_mark_eV": -11.7, "upper_mark_eV": -8.6}, "Te 5p": {"electrons_per_atom": 4.8, "centre_eV": -2.4, "lower_mark_eV": -4.8, "upper_mark_eV": -0.6}, "Se 4p": {"electrons_per_atom": 4.9, "centre_eV": -2.31, "lower_mark_eV": -4.4, "upper_mark_eV": -0.9}}, "shares_within_0.3_eV_of_the_valence_band_top_percent": {"Te 5p": 46, "Se 4p": 22, "Au 5d": 18, "La 4f": 4, "Ba 5d": 4, "La 5d": 2, "the rest": 3}, "shares_within_0.3_eV_of_the_conduction_band_bottom_percent": {"La 5d": 49, "Ba 5d": 33, "Se 4p": 4, "La 4f": 3, "Au 5d": 2, "Te 5p": 1, "the rest": 8}, "shares_of_the_highest_filled_state_percent": {"Te 5p": 48, "Se 4p": 25, "Au 5d": 16, "La 4f": 5, "Ba 5d": 5, "the rest": 2}, "shares_of_the_lowest_empty_state_percent": {"La 5d": 48, "Ba 5d": 38, "Au 5d": 3, "Se 4p": 2, "La 4f": 1, "the rest": 8}}, "ground_state": {"method": "r²SCAN+rVV10", "program": "our DFT code", "energy_above_hull_meV_per_atom": 62, "magnetic_order": "none"}, "notes_on_the_results": {"notes": ["Part of La 5d lies far down, among the s bands, which pull its lower mark down to −10.4 eV, and can pull its centre too, which comes out at −3.14 eV, so neither is given as a value.", "The highest energy at which Ba 5p holds most of the states is −13.07 eV, and the next band begins 0.35 eV above that."]}, "run_times": {"this_property": ["Our DFT code, r²SCAN+rVV10 single point with density of states, 2 runs (12 atoms, 108 k-points, 845-point k-mesh for the density of states): 47 to 48 s each on 16 vCPUs (AMD EPYC).", "Of these, the runs added for the analysis of the shells (methods run: r²SCAN+rVV10) used 13 vCPU-minutes.", "Of these, the runs added for the analysis of the band edges (methods run: r²SCAN+rVV10) used 13 vCPU-minutes.", "A calculation may also rest on runs that weren't added for it."]}}